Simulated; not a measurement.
{"film": "amorphous In–Ga–Zn oxide (In:Ga:Zn = 1:3:6)", "defect": "one added H", "method": "Plane-wave PAW DFT in VASP 6.6.1, with the potentials In_d, Ga_d_GW, Zn, O and H, at 450 eV, in a periodic amorphous cell of about 72 metal atoms, made self-consistent at the one k-point (¼, ¼, ¼). Each run begins with a rough one in PBEsol, which in a charged cell gives a BRMIX warning, as it starts from neutral atoms. Every run is a single point at a structure that r²SCAN relaxed in our DFT code, in a cell that a learned potential had quenched. A defect's structure is a minimum from a search about one site. It needn't be the lowest there, nor its charge the stable one. The cell has one defect for about 100 O, and a uniform background cancels any charge. Its O are matched to the perfect film's by the least movement, which also names any vacant site, and a distance from the defect is from the nearest of that site and its H. The O K edge is the absorption of X-rays by one O's 1s electron, in the dipole approximation, as the mean of three polarisations. The cell is made self-consistent, without spin, with a whole 1s electron or half of one taken from that O and from the cell, in the meta-GGA r²SCAN or LAK. With that density held, the empty levels are found at four special k-points. A line's energy is its level, plus the cost in total energy of the whole hole in the same functional, plus one constant for each method, which puts crystalline ZnO's highest peak at 537.6 eV, the median of seven published spectra, which span 1.1 eV. Lines are Gaussians, 1 eV wide at half height, and there are no vibrations or excitations of a second electron. Everything is for 528 to 548 eV. The edge is where the cross-section first reaches 0.25 Mb, the mean energy is weighted by it, and a peak is a maximum that stands out by 3% of the highest. An initial-state shift is the depth of r²SCAN's 1s level with no hole, less the mean in the perfect cell. For that, the levels of the half of the atoms that lie furthest from the defect are aligned with the perfect cell's. The O is the hydroxyl's, or at a vacancy the one within 4 Å whose level the vacancy changes most, up or down. It's compared with the O at the same site of the perfect film. A film's spectrum would be the mean over all its O. The initial-state shifts aren't corrected for the charged defect's periodic images or background. In, Ga and Zn count as bonded to O within 2.65, 2.35 and 2.5 Å, and to H within 2.45, 2.2 and 2.25, and H to O within 1.3.", "film's_making": "The film is modelled by 8 cubic, periodic and stoichiometric cells of 154 atoms, with no surface and no hydrogen of their own. A learned potential cooled each from a melt, at 10 K/ps from 1,900 to 700 K, at no pressure. r²SCAN relaxed the cells to zero pressure, though a cube keeps a shear stress of about 1 GPa, and aged them: it put a vacancy (neutral, and +2) or a proton at each O, or a hydride beside each metal atom, relaxed, undid that and relaxed again, and kept any form that was over 0.04 eV lower with no O–O or metal–metal bond. A wider search can still find lower ones. A sputtered or ALD film isn't made so, and its structure may differ.", "known_errors": "At three sites in r²SCAN with a whole hole, a 3×3×3 mesh in place of the four k-points changed the cross-section by 1% on average, and moved the edge and peaks by at most 0.1 eV, though a faint peak can come or go. No larger cell was tried, and no second code has repeated a spectrum.", "lab_check": "Six measured peaks of crystalline β-Ga₂O₃, In₂O₃ and Mg(OH)₂ were compared with our nearest ones. On the scale that we had fixed beforehand, from the highest peaks of ZnO and MgO, r²SCAN's with a whole hole were 1.0 eV off on average, or 30% of the peaks' spacing, which misses our bar of 15%. That matched different peaks of MgO, so after seeing the spectra we set the scale here on ZnO alone. On it the miss is 0.5 eV (15%) with a whole hole in either functional, which is no fresh test. Half a hole does as well on the oxides, but gives no separate first peak in the hydroxide. The heights weren't checked, and we found no measured spectrum of a film like these or of a defect.", "series": "O K edges: added H atoms in amorphous In–Ga–Zn oxide (In:Ga:Zn = 1:3:6)", "cell": {"name": "cell 7, site 102", "atoms_with_no_defect": "In7 Ga21 Zn42 O84", "side_Å": 12.59, "film's_density_g/cm³": 5.44}, "charge": "+1", "hydrogen_is": "a hydroxyl", "atoms_within_4_Å_of_the_defect_or_described_below,_by_their_numbers_in_this_cell,_xyz_in_Å": "H 154: 0.00 0.00 0.00; O 128: 0.24 -0.84 -0.42; Ga 24: -0.44 -1.07 -2.21; Zn 59: -0.57 -2.38 0.73; O 88: 2.01 1.63 -0.23; O 148: 0.44 0.37 2.58; O 102: -0.39 0.71 -2.84; In 3: 2.93 -0.46 -0.26; Zn 51: 1.49 1.48 -2.20; Zn 49: -1.58 1.89 -1.92; O 120: -0.50 3.00 0.90; O 105: -2.48 -1.90 0.70; O 108: -2.78 1.53 -0.57; In 2: 1.93 1.73 1.97; O 127: -2.57 0.95 2.00; O 74: 2.94 -0.24 1.78; Zn 54: 1.52 -1.37 2.81; Ga 20: -1.17 0.86 3.21; Ga 16: -3.42 -0.38 1.08; O 71: -0.57 -3.55 -0.83; Zn 66: -2.39 2.65 0.98; O 133: 2.91 0.09 -2.29; O 125: -2.09 -1.81 -2.52; O 104: 0.15 -2.82 2.46; O 72: 0.81 -1.83 -3.24", "O": "atom 128", "is": "a hydroxyl's O", "neighbours_(and_how_many_O_each_metal_has)": "Ga at 1.93 Å (4 O), Zn at 2.09 Å (4 O); H at 0.971 Å", "from_the_defect_Å": 0.97, "in_the_perfect_film": "Ga at 1.84 Å (4 O), Zn at 1.96 Å (4 O), In at 2.16 Å (5 O)", "moved_from_there_Å": 0.17, "initial-state_shift_in_r²SCAN_eV": 1.41, "of_which_the_change_from_the_perfect_film_eV": 1.72, "absorption_in_the_perfect_film": {"cross-section_in_Mb_at_every_0.5_eV_from_528_eV": {"r²SCAN, whole hole": "0.00 0.00 0.00 0.00 0.00 0.01 0.04 0.12 0.27 0.47 0.69 1.00 1.10 0.97 0.84 0.79 0.88 0.96 0.94 0.82 0.71 0.66 0.62 0.52 0.46 0.45 0.40 0.34 0.31 0.32 0.30 0.26 0.26 0.29 0.29 0.30 0.35 0.38 0.38 0.37 0.39", "r²SCAN, half a hole": "0.00 0.00 0.00 0.00 0.01 0.03 0.09 0.17 0.26 0.36 0.57 0.81 0.93 0.97 0.94 0.92 1.02 1.15 1.19 1.10 0.96 0.91 0.82 0.71 0.68 0.61 0.50 0.44 0.44 0.39 0.33 0.31 0.33 0.33 0.33 0.38 0.41 0.41 0.40 0.41 0.46", "LAK, whole hole": "0.00 0.00 0.00 0.00 0.00 0.01 0.05 0.13 0.28 0.47 0.71 1.02 1.08 0.95 0.83 0.80 0.90 0.92 0.87 0.77 0.68 0.64 0.58 0.49 0.44 0.44 0.38 0.32 0.30 0.31 0.29 0.25 0.26 0.28 0.28 0.31 0.36 0.37 0.37 0.36 0.39"}, "peaks_in_eV_(and_Mb)": {"r²SCAN, whole hole": "533.9 (1.11), 536.6 (0.97)", "r²SCAN, half a hole": "534.5 (0.97), 536.9 (1.19)", "LAK, whole hole": "533.8 (1.10), 536.3 (0.93)"}, "edge_eV": {"r²SCAN, whole hole": 531.94, "r²SCAN, half a hole": 531.95, "LAK, whole hole": 531.91}, "mean_energy_eV": {"r²SCAN, whole hole": 538.25, "r²SCAN, half a hole": 538.55, "LAK, whole hole": 538.2}}, "absorption_with_the_defect": {"cross-section_in_Mb_at_every_0.5_eV_from_528_eV": {"r²SCAN, whole hole": "0.00 0.00 0.00 0.00 0.00 0.00 0.00 0.00 0.00 0.02 0.09 0.20 0.34 0.59 0.92 1.49 1.92 1.62 1.20 0.90 0.78 0.76 0.72 0.64 0.61 0.61 0.55 0.46 0.40 0.43 0.46 0.43 0.39 0.35 0.34 0.35 0.38 0.39 0.37 0.36 0.41", "r²SCAN, half a hole": "0.00 0.00 0.00 0.00 0.00 0.00 0.00 0.00 0.00 0.02 0.05 0.13 0.23 0.34 0.54 0.88 1.11 1.25 1.38 1.39 1.29 1.16 1.04 0.89 0.84 0.83 0.73 0.62 0.59 0.59 0.57 0.53 0.47 0.43 0.39 0.42 0.46 0.45 0.43 0.47 0.49", "LAK, whole hole": "0.00 0.00 0.00 0.00 0.00 0.00 0.00 0.00 0.00 0.02 0.12 0.24 0.37 0.63 0.99 1.54 1.91 1.57 1.12 0.82 0.71 0.71 0.69 0.62 0.57 0.59 0.57 0.47 0.41 0.41 0.44 0.43 0.39 0.35 0.34 0.34 0.36 0.37 0.34 0.34 0.38"}, "peaks_in_eV_(and_Mb)": {"r²SCAN, whole hole": "536.0 (1.92)", "r²SCAN, half a hole": "537.3 (1.40)", "LAK, whole hole": "536.0 (1.91)"}, "edge_eV": {"r²SCAN, whole hole": 533.72, "r²SCAN, half a hole": 534.09, "LAK, whole hole": 533.56}, "mean_energy_eV": {"r²SCAN, whole hole": 539.14, "r²SCAN, half a hole": 539.86, "LAK, whole hole": 539.05}}, "change_from_the_perfect_film_eV": {"edge": {"r²SCAN, whole hole": 1.78, "r²SCAN, half a hole": 2.14, "LAK, whole hole": 1.65}, "mean energy": {"r²SCAN, whole hole": 0.89, "r²SCAN, half a hole": 1.31, "LAK, whole hole": 0.85}}, "run_times": ["r²SCAN ground state, with core levels and field gradients, in VASP, 2 runs (154 to 155 atoms): 496 to 504 s each on 16 vCPUs (AMD EPYC).", "r²SCAN single point with a core hole, and its absorption at that density, in VASP, 2 runs (154 to 155 atoms): 1,289 to 2,338 s each on 16 vCPUs (AMD EPYC, Intel Xeon).", "r²SCAN single point with half a core hole, and its absorption at that density, in VASP, 2 runs (154 to 155 atoms): 1,935 to 5,497 s each on 16 vCPUs (AMD EPYC, Intel Xeon).", "LAK single point with a core hole, and its absorption at that density, in VASP, 2 runs (154 to 155 atoms): 1,457 to 2,135 s each on 16 vCPUs (Intel Xeon).", "LAK ground state, with core levels and field gradients, in VASP, 2 runs (154 to 155 atoms): 756 to 820 s each on 16 vCPUs (AMD EPYC, Intel Xeon)."]}